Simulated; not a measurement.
{"material": "rutile TiO₂ with 2 Al for Ti and 1 O vacancy in 8 formula units, in the lowest arrangement found, as a (100) film at −2% biaxial strain", "wanted": "its permittivity, soft modes and gap, as a capacitor's dielectric", "series": ["rutile TiO₂ with 2 Al for Ti and 1 O vacancy in 8 formula units, in the lowest arrangement found, as a (hkl) film at −2% biaxial strain: the film's plane changes", "rutile TiO₂ with n times 2 Al for Ti and 1 O vacancy, in the lowest arrangement found, as a (100) film at −2% biaxial strain: the share changes", "rutile TiO₂ with 2 Al for Ti and 1 O vacancy in 8 formula units, in the lowest arrangement found, as a (100) film under biaxial strain: the strain changes"], "method": "Plane-wave PAW DFT in VASP 6.6.1 (a patched build, r10), at 0 K and without spin, in a neutral periodic cell, Ti₆Al₂O₁₅. It has a cutoff of 600 eV, mostly the GW potentials, a correction for Pulay stress, and 16 k-points, moved a quarter of a step off Γ. The learned potential PET-MAD relaxed all 16 distinct arrangements of the added and missing atoms, and the film keeps the stress-free cell's. It then searched for distortions from 33 shaken starts, and PBEsol relaxed its lowest 2 minima and went on from the lowest. The arrangements had two searches, of which the second and longer favoured symmetric ones, and replaced the first only if PBEsol put it 3 meV per formula unit lower. As the cell repeats, its added Al atoms form endless sheets of sites under 4.7 Å apart. Each functional relaxed the atoms and the lattice itself, and went on downhill wherever a vibration at Γ was unstable, alone or with a strain, whose stiffness was taken from the learned potential. So only distortions with this cell's period were tried. The film is a bulk cell with no surfaces, which can stretch and shear out of its plane. Its strain is counted from the stress-free cell's lattice in the same functional, with the shear that its dopants' order gives it, and is positive in tension. Force constants are by central differences: along all 66 directions in PBEsol, and along the soft and polar ones (8 in r²SCAN+rVV10 and 8 in the LDA) in the others, with PBEsol's between the rest. Optical permittivities and Born charges are by perturbation theory, which VASP doesn't have for meta-GGAs. So each permittivity that is labelled r²SCAN+rVV10 has that functional's structure and forces, but PBEsol's optical part and Born charges on that structure. For fields of 1 MV/cm, the atoms are relaxed at fixed strain under the field's forces on their zero-field Born charges, with the symmetry that the field leaves. Gaps are on a finer mesh through Γ. A hybrid's is for the r²SCAN+rVV10 structure, as PBEsol's gap there plus the hybrid's change from it on a coarse mesh. The dielectric-dependent hybrid is PBE0 with its share of exact exchange set to 1 over PBEsol's mean optical permittivity there.", "definitions": "Permittivities are relative and at fixed strain, for one domain with classical ions at 0 K, and have no part from moving walls, hopping defects or carriers. a, b and c are the conventional axes of the ideal rutile structure, as this cell deforms them. Where it shears them, values along a, b and c are along the three perpendicular directions that lie nearest to them. A mean is a third of the trace. A numerical range is for every force constant being 0.1 eV/Å² stiffer or softer, and a permittivity is given as over a value where a direction that carries a dipole is too flat to resolve. The permittivity between two fields is the change in electric displacement over the change in field, each applied to the relaxed cell. An axis's soft mode is the lowest transverse vibration that gives at least a tenth of the ions' permittivity along it, or else the one that gives most. Where several give about a tenth, a slight change in the forces can change which that is. Even with no strain, a film's plane can split equal vibrations, and so their share. A negative frequency is an imaginary one. A polar distortion is one that allows a polarisation which the ions on their ideal sites wouldn't, and may be only a dopant's off-centring. Shifts are from the nearest ideal sites, less the anions' mean shift. Their polarisation has no part from the electrons, and includes that of the atoms that move around a dopant or vacancy, which isn't ferroelectricity. Space groups hold within 0.012 Å, and coordinations are Hoppe's effective ones. A cell's framework is the bonds of the cations on Ti's sites, up to 1.3 times each one's mean length. The cell counts as its phase while it keeps most of the ideal framework's bonds, gains few others, and keeps roughly its shape, so it may be tilted, distorted, or rebuilt around a dopant.", "known_errors": ["Against measurements, where the first method is judged by marks that were set beforehand. In these checks alone, a cell with any polar distortion counts as having a 1/ε of 0, since none of the measured crystals is ferroelectric.", "1/ε of rutile, anatase, SnO₂ and GeO₂ at room temperature, in r²SCAN+rVV10, PBEsol and the LDA: 7 values are off by a mean 27%, 31% and 21%, or with signs −23%, −31% and −19% (mark 20%). That misses.", "1/ε of rutile, titanates and BaZrO₃ under 50 K, in r²SCAN+rVV10, PBEsol and the LDA: 6 values are off by a mean 32%, 49% and 31%, or with signs −27%, −49% and −2.7% (mark 20%). That misses.", "1/ε between undoped oxides or their axes, in r²SCAN+rVV10, PBEsol and the LDA: 20 changes are off by 23%, 24% and 26% of their mean size (mark 50%); the sign is right in 20, 20 and 20 of 20 (mark 80%). That passes. Scored again afterwards, with each polar cell's own permittivity: 20 changes are off by 24%, 26% and 26% of their mean size; the sign is right in 20, 19 and 20 of 20.", "1/ε with doping or alloying, in rutile, perovskites and MgO, where Al in rutile has only a sign, in r²SCAN+rVV10, PBEsol and the LDA: 7 changes are off by 132%, 122% and 136% of their mean size (mark 50%); the sign is right in 8, 5 and 7 of 10 (mark 80%). That misses. Scored again afterwards, with each polar cell's own permittivity: 7 changes are off by 62%, 72% and 63% of their mean size; the sign is right in 8, 6 and 7 of 10.", "Anatase's soft mode under strain, with no measurement on strained rutile, in r²SCAN+rVV10, PBEsol and the LDA: 3 changes are off by 113%, 121% and 62% of their mean size (mark 50%); the sign is right in 3, 3 and 3 of 3 (mark 100%). That misses.", "SrTiO₃'s permittivity between ±1 MV/cm at room temperature, from a fit that is probably extrapolated, and which of two directions in rutile a field lowers more, in r²SCAN+rVV10, PBEsol and the LDA: 1 value is off by 39%, 54% and 17%, or with signs 39%, 54% and 17% (mark 30%); the sign is right in 1, 1 and 1 of 1 (mark 100%). That misses.", "Undoped oxides' soft modes at room temperature, in r²SCAN+rVV10, PBEsol and the LDA: 11 values are off by a mean 17%, 27% and 15%, or with signs −14%, −27% and −9% (mark 15%). That misses.", "Lattice constants from rutile to RuO₂, IrO₂ and SnO₂, in r²SCAN+rVV10, PBEsol and the LDA: 6 changes are off by 10%, 17% and 16% of their mean size (mark 20%); the sign is right in 6, 6 and 6 of 6 (mark 100%). That passes.", "Undoped oxides' lattice constants at room temperature, in r²SCAN+rVV10, PBEsol and the LDA: 12 values are off by a mean 0.2%, 0.3% and 1.2%, or with signs −0.2%, −0.3% and −1.2% (mark 0.5%). That passes.", "Undoped oxides' optical permittivity, which for the first method is PBEsol's on its structure, in r²SCAN+rVV10, PBEsol and the LDA: 7 values are off by a mean 15%, 16% and 15%, or with signs 15%, 16% and 15% (mark 10%). That misses.", "Undoped oxides' gaps, mostly optical ones, in HSE06, the dielectric-dependent hybrid, r²SCAN+rVV10, PBEsol and the LDA: 18 values are off by a mean 8%, 6%, 29%, 42% and 40%, or with signs −2.6%, 3.0%, −29%, −42% and −40% (mark 10%); 11 changes are off by 38%, 20%, 38%, 48% and 43% of their mean size (mark 50%); the sign is right in 10, 11, 10, 9 and 10 of 11 (mark 80%). That passes.", "Undoped rutile TiO₂ is much too soft here. Its permittivity in r²SCAN+rVV10 is about 270 along a and 440 along c, against a measured 90 and 167 at room temperature, and 115 and 251 at 4 K (Samara and Peercy). So it probably turns polar too readily with strain or dopants. In PBEsol even the stress-free crystal distorts, by its vibration at (½, ½, ¼), which the real one doesn't.", "A ferroelectric cell's permittivity is that of one frozen domain. So a dopant or strain that makes it more polar can lower it here, and yet raise it at room temperature, by bringing the Curie point nearer. No such permittivity has a check against measurements.", "A finer k-mesh moved a soft mode's force constant by up to 0.1 eV/Å² in rutile, anatase and SrTiO₃, which is about 3% of a permittivity of 100, and 30% of one of 1,000. Equivalent axes can differ by as much. Four cases were repeated whole on finer meshes, which moved their gaps by under 1%.", "In the first 63 repeats in Quantum ESPRESSO, with other potentials, PBEsol's 1/ε differed by a median 3%. Soft crystals differed more: KTaO₃'s permittivity was about 330 here and 2,500 there, and BaO's 109 and 75.", "A doped cell is one arrangement, and not an average over them. So the arrangement, and the cell's shape, can decide the sign of a change, and of a trend with the share.", "The learned potential slightly favours polar forms. Of the first 135 cells that were searched again from another seed, two ended lower, by 1 and 4 meV per formula unit. "], "static_permittivity_normal_to_the_film": {"r²SCAN+rVV10": 31.5, "PBEsol": 30.7, "LDA": 34.4}, "static_permittivity_along_a_b_c": {"r²SCAN+rVV10": [31.6, 28.4, 53.8], "PBEsol": [30.8, 27.7, 60.7], "LDA": [34.5, 30.6, 54.1]}, "mean_static_permittivity": {"r²SCAN+rVV10": 37.9, "PBEsol": 39.7, "LDA": 39.8}, "principal_static_permittivities": {"r²SCAN+rVV10": [26.3, 33.4, 54.1], "PBEsol": [27.2, 31.0, 61.0], "LDA": [26.1, 38.9, 54.3]}, "optical_permittivity_along_a_b_c": {"PBEsol on the r²SCAN+rVV10 structure": [5.68, 5.46, 6.52], "PBEsol": [5.61, 5.4, 6.47], "LDA": [5.74, 5.52, 6.55]}, "normal to the film": {"static_permittivity's_numerical_range": {"r²SCAN+rVV10": [31.1, 31.9], "PBEsol": [30.4, 31.1], "LDA": [33.8, 34.9]}, "permittivity_between_fields_of_±1_MV_per_cm": {"r²SCAN+rVV10": 31.8, "PBEsol": 30.8, "LDA": 35.1}, "polarisation_gained_in_each_field_uC_per_cm2": {"r²SCAN+rVV10": [2.85, 2.62], "PBEsol": [2.73, 2.56], "LDA": [3.22, 2.82]}, "energy_stored_in_each_field_J_per_cm3": {"r²SCAN+rVV10": [1.45, 1.29], "PBEsol": [1.38, 1.26], "LDA": [1.66, 1.39]}}, "soft_mode_along_a_b_c_per_cm": {"r²SCAN+rVV10": [270, 270, 169], "PBEsol": [260, 260, 128], "LDA": [118, 118, 167]}, "its_share_of_the_ions'_permittivity": {"r²SCAN+rVV10": [0.16, 0.12, 0.46], "PBEsol": [0.18, 0.13, 0.12], "LDA": [0.16, 0.15, 0.42]}, "the_cell's_lowest_and_highest_optical_vibration_per_cm": {"PBEsol": [103, 865]}, "gap_eV": {"r²SCAN+rVV10": 2.6, "PBEsol": 2.2, "LDA": 2.18, "HSE06": 3.83, "dielectric-dependent hybrid": 3.82}, "dielectric-dependent_hybrid's_share_of_exact_exchange": 0.17, "space_group": {"r²SCAN+rVV10": "P1, whose arrangement is itself polar", "PBEsol": "P1, whose arrangement is itself polar", "LDA": "P1, whose arrangement is itself polar"}, "a_b_c_A": {"r²SCAN+rVV10": [4.642, 4.444, 2.895], "PBEsol": [4.657, 4.458, 2.889], "LDA": [4.614, 4.414, 2.869]}, "angles_deg": {"r²SCAN+rVV10": [89.6, 89.6, 88.4], "PBEsol": [89.6, 89.6, 88.2], "LDA": [89.6, 89.6, 88.4]}, "volume_per_formula_unit_A3": {"r²SCAN+rVV10": 29.84, "PBEsol": 29.97, "LDA": 29.2}, "mean_polar_shift_of_Ti_along_a_b_c_A": {"r²SCAN+rVV10": [-0.036, -0.03, 0.035], "PBEsol": [-0.042, -0.035, 0.037], "LDA": [-0.03, -0.025, 0.035]}, "polarisation_of_the_ions'_shifts_by_formal_charges_uC_per_cm2": {"r²SCAN+rVV10": 10.9, "PBEsol": 12.2, "LDA": 9.9}, "as_a_film": {"normal_along_a_b_c": [1.0, -0.01, 0.0], "mean_stress_in_the_plane_GPa": {"r²SCAN+rVV10": -6.0, "PBEsol": -5.7, "LDA": -5.9}, "energy_over_the_stress-free_cell_meV_per_formula_unit": {"r²SCAN+rVV10": 22.7, "PBEsol": 21.7, "LDA": 21.7}}, "what_explains_them_in_r²SCAN+rVV10": {"by_element": {"Al": {"mean_bond_A": 1.863, "shortest_bond_A": 1.772, "coordination": 5.4, "largest_shift_A": 0.27, "mean_PBEsol_born_charge_along_a_b_c_e": [3.49, 3.34, 3.5]}, "Ti": {"mean_bond_A": 1.918, "shortest_bond_A": 1.741, "coordination": 5.4, "largest_shift_A": 0.44, "mean_PBEsol_born_charge_along_a_b_c_e": [5.34, 5.06, 6.42]}, "O": {"largest_shift_A": 0.29, "mean_PBEsol_born_charge_along_a_b_c_e": [-2.6, -2.47, -3.03]}}, "framework's_bonds": {"ideal": 45, "lost": 0, "new": 0}, "cations_on_the_sites_beside_each_anion_vacancy": ["Al Ti Ti"], "valence_edge": {"over_the_mean_potential_at_the_oxygen_cores_eV": 122.65, "elements'_shares": {"O": 0.97}}, "conduction_edge": {"over_the_mean_potential_at_the_oxygen_cores_eV": 125.25, "elements'_shares": {"Ti": 0.88, "O": 0.1}}}, "changes": {"from": "rutile TiO₂ with 2 Al for Ti and 1 O vacancy in 8 formula units, in the lowest arrangement found, as a (100) film at 0% biaxial strain", "1000 over the static permittivity normal to the film": {"r²SCAN+rVV10": -2.4, "PBEsol": -1.8, "LDA": -3.0, "methods_agree_on_the_sign": "yes"}, "1000 over the mean static permittivity": {"r²SCAN+rVV10": 2.6, "PBEsol": 3.1, "LDA": 2.1, "methods_agree_on_the_sign": "yes"}, "the permittivity between fields of ±1 MV/cm normal to the film": {"r²SCAN+rVV10": 2.3, "PBEsol": 1.7, "LDA": 3.7, "methods_agree_on_the_sign": "yes"}, "the gap, in eV": {"r²SCAN+rVV10": 0.03, "PBEsol": 0.03, "LDA": 0.04, "HSE06": 0.03, "dielectric-dependent hybrid": 0.04, "methods_agree_on_the_sign": "yes"}}, "r²SCAN+rVV10_structure": {"cell_A": [[4.708, 4.504, 0.035], [4.575, -4.382, 0.002], [-4.663, -0.082, -5.808]], "fractional_positions": {"Al": "0.3692 0.8680 0.7353; 0.8755 0.3948 0.7895", "Ti": "0.1074 0.6336 0.2621; 0.3230 0.2555 0.5064; 0.5852 0.1013 0.2052; 0.9814 0.9980 0.9966; 0.7399 0.7486 0.5045; 0.4710 0.4943 0.9923", "O": "0.3745 0.1721 0.7376; 0.3623 0.5671 0.7398; 0.0556 0.7625 0.5059; 0.4504 0.7420 0.5038; 0.1251 0.3212 0.2599; 0.1382 0.9404 0.2619; 0.1910 0.4898 0.9980; 0.8720 0.0806 0.7546; 0.8913 0.6710 0.7550; 0.6053 0.2637 0.5105; 0.6400 0.4224 0.2521; 0.2930 0.9994 0.9805; 0.6854 0.9838 0.9861; 0.6187 0.8258 0.2519; 0.7999 0.5140 0.0106"}}, "run_times": ["a search with the learned potential PET-MAD, 2 runs (23 atoms): 67 to 105 s each on 16 vCPUs (Intel Xeon).", "a search with the learned potential PET-MAD (23 atoms): 110 s on 32 vCPUs (Intel Xeon).", "PBEsol relaxation in VASP, 10 runs (23 atoms): 138 to 295 s each on 16 vCPUs (AMD EPYC, Intel Xeon).", "PBEsol forces on displaced atoms in VASP, 16 runs (23 atoms): 580 to 1,400 s each on 16 vCPUs (AMD EPYC, Intel Xeon).", "r²SCAN+rVV10 relaxation in VASP, 2 runs (23 atoms): 678 to 969 s each on 16 vCPUs (AMD EPYC).", "PBEsol permittivity and Born charges by perturbation theory in VASP, 3 runs (23 atoms): 705 to 1,410 s each on 16 vCPUs (AMD EPYC).", "r²SCAN+rVV10 forces on displaced atoms in VASP, 10 runs (23 atoms): 600 to 835 s each on 16 vCPUs (AMD EPYC, Intel Xeon).", "r²SCAN+rVV10 relaxation under constant forces in VASP, 2 runs (23 atoms): 976 to 1,677 s each on 16 vCPUs (AMD EPYC, Intel Xeon).", "r²SCAN+rVV10 levels on a fine mesh in VASP (23 atoms): 372 s on 16 vCPUs (AMD EPYC).", "PBEsol relaxation under constant forces in VASP, 2 runs (23 atoms): 211 to 286 s each on 16 vCPUs (AMD EPYC).", "PBEsol levels on a fine mesh in VASP, 3 runs (23 atoms): 161 to 267 s each on 16 vCPUs (AMD EPYC).", "LDA relaxation in VASP, 2 runs (23 atoms): 231 to 374 s each on 16 vCPUs (AMD EPYC, Intel Xeon).", "LDA forces on displaced atoms in VASP, 4 runs (23 atoms): 140 to 1,058 s each on 16 vCPUs (AMD EPYC).", "LDA permittivity and Born charges by perturbation theory in VASP (23 atoms): 646 s on 16 vCPUs (AMD EPYC).", "LDA relaxation under constant forces in VASP, 2 runs (23 atoms): 209 to 257 s each on 16 vCPUs (AMD EPYC).", "LDA levels on a fine mesh in VASP (23 atoms): 274 s on 16 vCPUs (AMD EPYC).", "HSE06 single point in VASP, 2 runs (23 atoms): 455 to 469 s each on 32 vCPUs (AMD EPYC).", "dielectric-dependent hybrid single point in VASP (23 atoms): 381 s on 32 vCPUs (Intel Xeon)."]}